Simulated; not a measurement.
{"formula": "CsLu7S11", "space_group": "Cmce", "property": "relaxed structure and ground state", "method": {"name": "PBE", "program": "VASP 6.6.1", "in_general": "The crystal is relaxed with density functional theory in VASP, a plane-wave PAW code, using PBE, a GGA functional, with spin. DFT starts from a learned potential's guess (PET-MAD or PET-OMat) where that lies near the starting structure, and from the starting structure too where the guess goes far. A few collinear magnetic orders are tried wherever a moment survives, and the relaxation keeps the starting symmetry unless such an order lowers it. All this is at 0 K, for perfectly ordered crystals, without zero-point energy, spin–orbit coupling, a Hubbard U or long-range dispersion forces. VASP gives the energies, forces and stresses, and our own optimiser moves the atoms and the cell, with the stress corrected for the finite cutoff."}, "values": {"volume_Å3_per_atom": 25.75, "density_g_per_cm3": 5.8, "formation_energy_eV_per_atom": -1.998, "band_gap_eV": 1.92, "least_direct_gap_eV": 2.0, "magnetic_order": "none"}, "structure": {"cell": {"a": 15.396, "b": 13.441, "c": 18.917}, "sites": [["Cs", "8f", 0, 0.0887, 0.0953], ["Lu", "8c", 0.25, 0.25, 0], ["Lu", "8d", 0.3771, 0, 0], ["Lu", "8f", 0, 0.0961, 0.6755], ["Lu", "16g", 0.1273, 0.1743, 0.3267], ["Lu", "16g", 0.2446, 0.0798, 0.841], ["S", "8e", 0.25, 0.263, 0.25], ["S", "8f", 0, 0.0733, 0.4091], ["S", "8f", 0, 0.2385, 0.2476], ["S", "16g", 0.1265, 0.1605, 0.5824], ["S", "16g", 0.13, 0.1733, 0.9159], ["S", "16g", 0.1298, 0.0026, 0.7448], ["S", "16g", 0.2428, 0.0859, 0.4177]], "relaxed_in": "PBE", "starting_structure": "a measured one from the Crystallography Open Database", "before_relaxation": {"space_group": "Cmce", "cell": {"a": 15.228, "b": 13.357, "c": 18.777}, "sites": [["Cs", "8f", 0, 0.0896, 0.0911], ["Lu", "8c", 0.25, 0.25, 0], ["Lu", "8d", 0.3768, 0, 0], ["Lu", "8f", 0, 0.0969, 0.6758], ["Lu", "16g", 0.1271, 0.1743, 0.3265], ["Lu", "16g", 0.2432, 0.0795, 0.8411], ["S", "8e", 0.25, 0.2638, 0.25], ["S", "8f", 0, 0.0742, 0.4089], ["S", "8f", 0, 0.2363, 0.246], ["S", "16g", 0.1264, 0.1603, 0.5821], ["S", "16g", 0.1277, 0.1727, 0.9165], ["S", "16g", 0.1295, 0.0023, 0.7449], ["S", "16g", 0.2438, 0.0862, 0.4177]]}}, "measured": ["Measured at an unlisted temperature: a = 15.228 Å, b = 13.357 Å and c = 18.777 Å (Lin et al., Inorganic Chemistry, 2012; COD 4328906). The relaxed volume is 2.5% larger. In the measured cell, the relaxed fractional coordinates put every atom within 0.08 Å of its measured place."], "notes_on_the_results": {"notes": ["Relaxed CsLu₇S₁₁: space group Cmce, 76 atoms in the primitive cell, 25.75 Å³ per atom, 5.80 g/cm³", "Neighbours: Cs has 11 S at 3.51 to 4.10 Å. Lu1, Lu2, Lu4 and Lu5 have 6 S at 2.59 to 2.85 Å [LuS₆ octahedron, angles 82 to 99°]. Lu3 has 6 S at 2.61 to 2.78 Å [LuS₆ octahedron, angles 84 to 98°]. S1 has 4 Lu (2 at 2.66 and 2 at 2.73 Å). S2 has 5 Lu (2 at 2.74, 1 at 2.78 and 2 at 2.85 Å). S3 has 3 Lu at 2.61 Å and 1 Cs at 3.51 Å. S4 and S6 have 4 Lu at 2.66 to 2.76 Å and 1 Cs at 3.83 to 3.90 Å. S5 has 3 Lu (1 at 2.59 and 2 at 2.65 Å) and 2 Cs at 4.06 and 4.10 Å. S7 has 4 Lu at 2.67 to 2.74 Å and 1 Cs at 3.97 Å. The shortest Lu–Lu distance is 3.45 Å.", "Formation energy: −1.998 eV per atom, from bcc Cs (space group Im-3m), hcp Lu (space group P6_3/mmc) and orthorhombic S₈ (space group Fddd).", "Magnetism: no moments survive from a start with parallel spins.", "Band gap (PBE): 1.92 eV, indirect, from Γ to the zone-boundary point k = (1, 0, 0). The least direct gap is 2.00 eV, at the zone-boundary point k = (1, 0, 0). Here k is in the reciprocal axes of the conventional cell."]}, "run_times": {"this_calculation": ["The learned potential PET-MAD, first guess at the structure, which DFT may not use (76 atoms): 10 s on 4 vCPUs (Intel Xeon).", "VASP, PBE single point, 2 runs (76 atoms): 31 min (4 k-points, spin-polarised, light settings) and 58 min (16 k-points) on 32 vCPUs.", "The learned potential PET-OMat, finite-difference Hessian to precondition DFT's relaxation (76 atoms): 22 s on 4 vCPUs (AMD EPYC).", "VASP, PBE relaxation (76 atoms, 4 k-points, 3 steps): 63 min on 32 vCPUs (AMD EPYC).", "VASP, PBE single point with band energies (76 atoms, 8 k-points, bands at 20 k-points): 2.7 h on 32 vCPUs (AMD EPYC).", "Together these used 166 vCPU-hours."]}}